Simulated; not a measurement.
{"formula": "Zn2Ga2Bi", "space_group": "I4/mmm", "property": "plasma frequency and Fermi velocity", "method": {"name": "r²SCAN", "program": "The DFT code and BoltzTraP2 26.3.1", "known_error": "In our tests on 28 metals, its plasma frequencies missed the measured ones by 13% in the median and were mostly too high, most of all in the magnets Fe and FeSn, at 1.7 and 2.6 times the measured."}, "notes": ["BoltzTraP2 interpolated the bands from 1237 irreducible k-points. The sums over the Fermi surface are at 300 K, without spin–orbit coupling. The plasma frequency is Drude's, unscreened. All electrons are taken to have one mean free path λ, which isn't calculated. Correlations that make electrons heavier are left out."], "structure": {"cell": {"a": 4.066, "c": 11.801}, "sites": [["Zn", "4e", 0, 0, 0.3946], ["Ga", "4d", 0, 0.5, 0.25], ["Bi", "2a", 0, 0, 0]], "relaxed_in": "r²SCAN", "starting_structure": "a calculated one from the Alexandria database"}, "values": {"plasma_frequency_eV": 8.13, "rms_fermi_velocity_1e5_m_per_s": 12.1, "resistivity_times_mean_free_path_1e-16_ohm_m2": 9.69, "lowest_plasma_frequency_eV": 5.76, "highest_plasma_frequency_eV": 9.08, "resistivity_times_mean_free_path_along_best_axis_1e-16_ohm_m2": 7.97, "resistivity_times_mean_free_path_along_worst_axis_1e-16_ohm_m2": 17.0}, "ground_state": {"method": "r²SCAN", "program": "dft", "energy_above_hull_meV_per_atom": 137, "magnetic_order": "none"}, "notes_on_the_results": {"notes": ["The plasma frequency is 9.08 eV in the ab plane and 5.76 along c, with a root mean square of 8.13. On their own k-mesh, these sums have 0.34 states per eV and atom at the Fermi level.", "The resistivity times λ is 7.97 × 10⁻¹⁶ Ω m² in the ab plane and 17.0 along c, with a harmonic mean of 9.69."]}, "run_times": {"this_property": ["r²SCAN single point with band energies, 5 runs (5 atoms, 512 k-points): from 6 s (bands at 87 k-points) to 26 s (bands at 320 k-points) on 4 vCPUs, summing to 63 s.", "r²SCAN single point with band energies, 2 runs (5 atoms, 512 k-points): 5 s (bands at 525 k-points) and 10 s (bands at 1,237 k-points) on 16 vCPUs.", "BoltzTraP2, band interpolation and Boltzmann transport, 4 runs (5 atoms, 5 bands): from 10 s (187 irreducible k-points) to 16 s (1,237 irreducible k-points) on 4 vCPUs (AMD EPYC), summing to 49 s.", "Together these used 11 vCPU-minutes."]}}